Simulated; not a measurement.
{"formula": "HgZn2Se3", "space_group": "Cc", "property": "point defect", "of": {"defect": "Zn on Hg's site"}, "method": {"name": "HSE06 supercell at one k-point, with the atoms held where r²SCAN+rVV10 left them after a search in PBEsol, and corrected for its size", "program": "VASP 6.6.1, with our DFT code for the band gap and the permittivities, and pydefect 0.10.1 for the correction", "known_error": "This sort of defect wasn't checked systematically, but donors' levels deeper than 0.1 eV were 0.3 eV from measured ones on average, and anion vacancies' 0.5 eV."}, "notes": ["Charges from +2 to −2 were calculated, in a supercell of 48 atoms whose images lie 10.8 Å apart. There, at one mean-value k-point, away from Γ, VASP relaxed 17 defect structures with PBEsol, and then, with r²SCAN+rVV10, the best at each charge that the defect held. A relaxation stops, often at its first step in the second functional, once it is predicted to gain under 4 meV more in the first or 8 meV in the second, and that gain is counted. One that runs out of steps may have up to 50 meV left. The size correction (after Kumagai and Oba) uses a static permittivity of 12.6 to 13.4 by axis.", "An electron that might trap itself beside it wasn't sought. Only the nearest neighbours are listed, so longer bonds may be left out.", "The remaining notes are on the crystal's structure and ground state.", "Without spin–orbit coupling, a narrow gap in r²SCAN+rVV10 of a compound of Sb, Te, Hg or Tl can be too wide as well as too narrow.", "With spin–orbit coupling a gap in r²SCAN+rVV10 is usually too narrow, so it needn't be nearer the real one than the gap without."], "structure": {"cell": {"a": 7.094, "b": 12.335, "c": 7.073, "beta": 109.09}, "sites": [["Hg", "4a", 0, 0.0873, 0], ["Zn", "4a", 0.0025, 0.417, 0.0037], ["Zn", "4a", 0.0034, 0.2545, 0.5056], ["Se", "4a", 0.1055, 0.4184, 0.3698], ["Se", "4a", 0.1379, 0.2629, 0.8726], ["Se", "4a", 0.1405, 0.0947, 0.3961]], "relaxed_in": "r²SCAN+rVV10", "starting_structure": "a calculated one from the Alexandria database"}, "values": {"host_band_gap_eV": 1.44, "stable_charges": [0], "transition_levels": []}, "ground_state": {"method": "r²SCAN+rVV10", "program": "our DFT code", "energy_above_hull_meV_per_atom": 15, "magnetic_order": "none"}, "notes_on_the_results": {"notes": ["VASP then ran HSE06 on one of the defect's structures and on the perfect cell, with the atoms held. Those are the states that were stable in r²SCAN or might become so, and the hybrid hasn't tested any other charge. The valence-band top is the perfect cell's highest level, moved by r²SCAN's step from its k-point to the true top, and the gap of 1.4 eV is HSE06's by our DFT code. These values leave out spin–orbit coupling, which narrows the ground state's gap by 0.11 eV.", "The defect is neutral at every Fermi level, with no level found in the gap. No positive state was found to be stable in the gap. No negative state was found to be stable in the gap.", "Counting from the valence-band top, the study from r²SCAN+rVV10's energies, in the same gap, has no level in the gap.", "At a charge of 0, it has 4 Se at 2.47 to 2.49 Å, where Hg had 4 Se at 2.65 Å."]}, "run_times": {"this_property": ["Our DFT code, r²SCAN single point, 2 runs (12 atoms): 14 s (36 k-points) and 34 s (135 k-points) on 4 vCPUs (AMD EPYC).", "Our DFT code, r²SCAN single point with band energies (12 atoms, 100 k-points, bands at 150 k-points): 22 s on 16 vCPUs (AMD EPYC).", "Our DFT code, r²SCAN single point with band energies, 2 runs (12 atoms): 22 s (4×4×4 k-mesh, bands at 4 k-points) and 26 s (100 k-points, bands at 5 k-points) on 4 vCPUs (AMD EPYC).", "Our DFT code, HSE06 single point (12 atoms, 4×4×4 k-mesh): 2.6 min on 16 vCPUs (AMD EPYC).", "Our DFT code, r²SCAN DFPT Γ-point phonons, permittivity and Born charges with their ground state (12 atoms, 100 k-points, further k-points of its own for the field's response): 3.1 min on 16 vCPUs (AMD EPYC).", "pydefect, finite-size charge corrections, 14 runs: 2 to 3 s each on 4 vCPUs, summing to 31 s.", "Its runs, timed or not, include those on the perfect crystal, and the semilocal search for the defect's structures."]}}